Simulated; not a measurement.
{"film": "Rh", "face": "Rh(111)", "precursor": "RhF6", "co_reactants": ["Al(CH3)3"], "about": "A calculated cycle of thermal atomic layer deposition (ALD), in growth on one face of the film itself, so it says nothing of nucleation on another material. Its values are calculated, and use a measurement only where they say so. The precursor and the process may never have been tried, and volatility wasn't calculated. * marks an adsorbed species, (g) a gas and (s) a solid. Formulas show which atoms are joined, and no multiple bonds.", "caveat": "In rev-vdW-DF2's tests of this slab with Cl, CO and an adatom, a finer k-mesh than the energies' moved an energy of adsorption by up to 0.01 eV (0.6%), a wider cell (where the site was the same) by 0.04 eV (2.1%), and more held layers by 0.06 eV (3.0%), where the percentages are of those energies' mean size. The clean slab has no moment in rev-vdW-DF2, but r²SCAN+rVV10 has a magnetic state that is 3 meV an atom lower, which isn't used.", "series": ["Thermal ALD on Rh(111) with Al(CH3)3, in which the metal's precursor changes", "Thermal ALD on Rh(111) from RhF6, in which the co-reactant changes", "Thermal ALD from RhF6 and Al(CH3)3, in which the film or its face changes"], "conditions": "RhF6 at 10 Pa for 2 s, then Al(CH3)3 at 100 Pa for 10 s, each followed by 5 s in vacuum. Single Al(CH3)3 units are in equilibrium with larger molecules, which are taken to land as such units with no barrier.", "method": {"slab": "The slab was cut from the crystal at rev-vdW-DF2's lattice (a = 3.811 Å), and is 6.6 Å thick, with its lowest 50% of atoms held.", "dft": "Plane-wave PAW DFT in our DFT code. Each adsorbed fragment and each step was calculated alone on a slab about 11 to 14 Å wide. Learned potentials proposed poses and paths, and rev-vdW-DF2 gave the structures and the adsorbates' harmonic vibrations. r²SCAN+rVV10, optB88-vdW and RPBE are single points on those. optB88-vdW is close kin to rev-vdW-DF2, so their agreement shows little. RPBE has no dispersion, and can leave a molecule unbound on those structures, which acts as a false barrier to its landing, so its kinetics means little for bulky precursors. r²SCAN+rVV10 would make this slab a magnet, so for states with a moment it ran without spin, and rev-vdW-DF2's change with spin was added. ", "network": "The steps were listed by rule: the loss of each ligand, the scissions of small fragments, chosen transfers of H and of ligands, and the ways to volatile products. A step outside that list may be faster. A metal complex or silane that any of our cycles doses is taken only in the pose in which it lands, even where a step makes it on the face. Some have a form that is lower by 0.2 to about 2 eV, so such a step can be far too slow. No step here joins C* to C2*, which can matter. The co-reactant by itself runs on all this cycle's steps, which depend on the precursor's ligands, so its own deposit, and whether growth counts as self-limited, can differ greatly between cycles on one face.", "rates": "Harmonic transition-state theory, on the adsorbates' own modes less a saddle's lowest, with those under 50 cm⁻¹ raised to that, and ideal gases with their full entropy. There's no tunnelling, and equivalent paths count once. Diffusion and a molecule's landing in its adsorbed state are assumed to have no barrier. An atom joins or leaves a solid, with no barrier, as a bare adatom. On a flat face a lone one usually lies well above the solid, so the last ligand may leave more easily at a real step or island. A metal atom can also do so with one of the face's O, as at a kink, and in a further run with one halogen. Either can give etching, which may or may not be real. Where DFT's layers of a compound film's own elements, or of Al or Zn, gather into islands, atoms also pass straight between those and the solids, which can speed etching as well as growth, though a step's values are a lone adatom's. Other atoms first have to leave theirs.", "simulation": "Our own mean-field rate equations, with 15 sites a nm² and nothing fitted to measurements, ran from the clean face for up to 100 cycles. Residues can go on building up for thousands, so even a growth that isn't marked as still changing may later fall, or stop. By-products never return, one with a metal, Si or B but no C or H leaves no faster than its vapour pressure in that functional allows (where it isn't also a reactant, and the calculated solids and 100 Pa of O2 can make it up; RPBE's is often many powers of ten above the others', and can give false etching), and the face keeps its structure. In a cycle, residues stay on top and block the face, and a solid that their chemical potentials favour is only noted. The precursor was also run by itself, on the steps that all its cycles on this face share, and once more with its metal's carbides, nitrides, oxides and phosphides free to grow and one atomic layer of the film within reach. Any carbon of its own can also become graphite, with no barrier, in a third such run, and in no other. In those three its own O, and its N except on a nitride, are crowded as its other fragments are. No other solid has a surface of its own, so the model can miss the growth of an oxide that ends a real window. The cycles ended sooner only where they repeated exactly, or were very slow to integrate. Any others are marked as still changing if their deposit varied by over 5% plus 0.005 atoms a nm² in the last 30, unless they swing. A swing's mean can depend on the time steps. Bare foreign adatoms that are under 1e-20 a site name no solid, unless the face also holds islands of them, or bare carbon chains.", "crowding": "A fragment's binding weakens as in DFT's layers of it, or of one with the same two or more atoms other than H, and steeply beyond the densest, which a small cell can make too sharp for a large ligand. Any other, and NH3, is raised by the layer's spreading pressure times its van der Waals footprint, and if it's volatile by at most its binding. Any attraction in DFT's layers is left out, unless single atoms gather into islands. A gas with a calculated vapour pressure counts as volatile above 1e-4 Pa, a sharp switch that can itself start or stop the growth. Only this cycle's own layers lend their curves, so another cycle on this face may crowd the same fragment differently. A molecule that may lie on top of the layer takes almost no room, so one that evaporates slowly can pile up past a layer. A metal complex's saddle is raised as its reactants are, and any other by the mean of its two sides. There are no hydrogen bonds between unlike species, so NH3 and H2O are hindered too much. In 5678 of our rev-vdW-DF2 calculations of a fragment or a saddle in a layer of another, made after this rule was chosen, the mean rise was 0.52 eV, and 0.80 eV by this rule, whose mean error was 0.50 eV (77% of the rises' mean size). 40% of those layers were of O, CO, Cl or F, and 75% on pure metals. A full layer can jam, since a step's products need their whole size in it, which can give a false lack of growth. Growth can be very sensitive to those sizes: making one residue 7% smaller cut one cycle's a hundredfold, and giving fragments that differ only in H their own sizes, in place of one, moved some onsets by over 200 K, in several functionals alike. The model also assumes that H crowds only H, that bare metal atoms crowd only each other, that a co-reactant's own O, N, halogen, Si, B, Al or Zn species crowd only each other (but for O beside a halide or oxide precursor), and that all the rest crowd each other. In DFT's layers those groups do crowd each other. The assumption stands in for a real layer's defects and for reactions on top of it, so the groups' amounts can add up to more than a real face holds. One further run has a single group."}, "checks_against_measurements": ["This model missed our pass mark against published processes (70% of each outcome right, and temperatures within 50 K, better than guessing their median and 75% in order). So did an earlier version, whose cases guided its changes. It ran at its own doses, on flat faces, and is fitted to no case, but wasn't built blind to any. Growth counted, self-limited or not, at any temperature that the paper tried, unless one foreign solid stayed favoured. The figures are rev-vdW-DF2's. Its new cases are too few for a pass. Of 6 processes that grew the metal, it grew it in 3, but all of those are just old cases with one more dose. In 6 that grew an oxide or a nitride, it grew no metal, but nothing else either. For 7 precursors, its temperatures of decomposition were a mean 219 K from the published ones (42% of the absolute temperature; +162 K with its sign), or 120 K (23%; +40 K) if their carbon can become graphite, against 85 K for guessing their median. Many of the published ones are only upper bounds, and one is disputed. On the old cases, which are no test of the changes, it grew the metal in 19 of the 24 that did (RPBE in 4, and rev-vdW-DF2 in 2 if every adsorbate crowds every other), and wrongly in 3 of the 11 that didn't. It was off by 78 K (16%; +58 K) in 18 lowest reported temperatures of growth, against 47 K for guessing, and by 267 K (50%; +255 K) in 8 of decomposition, or 126 K (24%; +37 K) with graphite, against 86 K. Temperatures outside 50 to 650 °C count as those ends, and without graphite 9 of the 15 precursors didn't decompose below 650 °C. Most of the processes that grew the metal burn the ligands of Ru, Rh or Ir, and none confirms the model's growth from a chloride, or of a silicide or an aluminide.", "Against the tabulated enthalpies of 26 whole reactions of 12 precursors (halides, carbonyls and RuO₄), for each molecule of precursor, the mean absolute error was 1.57 eV (47% of the mean size) in rev-vdW-DF2, 1.59 (47%) in r²SCAN+rVV10, 1.94 (57%) in optB88-vdW and 1.76 (52%) in RPBE. Every one was too far uphill in every method, so the methods' spread doesn't show this error. VASP repeated three of them in all but RPBE, and was a further 0.05 to 0.36 eV uphill (2% to 13% of the error). In rev-vdW-DF2, 93 differences between them of over 0.3 eV (5.1 on average) were 15% off, and 95% had the right sign. So rev-vdW-DF2 missed our pass mark (0.5 eV and 15%). For 3 that burn two precursors' ligands, the mean absolute error was 5.53 eV (8.9% of the mean size) in rev-vdW-DF2, 4.46 (7.1%) in r²SCAN+rVV10, 5.67 (9.1%) in optB88-vdW and 4.88 (7.8%) in RPBE. So rev-vdW-DF2 missed our pass mark (the same).", "Against 15 barriers of small molecules on Ru, Rh, Ir and NiAl, derived from measurements (three are those of functionals that match molecular beams, one of them RPBE), the mean absolute error was 0.41 eV (46% of the mean size) in rev-vdW-DF2, 0.50 (55%) in r²SCAN+rVV10, 0.35 (39%) in optB88-vdW and 0.16 (18%) in RPBE. On average rev-vdW-DF2 put the 7 from the gas 0.56 eV (77%) too low, the 5 splittings on the surface 0.29 eV (31%) too low and the 3 recombinations 0.28 eV (22%) too high. In rev-vdW-DF2, 29 differences between them of over 0.2 eV (0.87 on average) were 58% off, and 86% had the right sign. So rev-vdW-DF2 missed our pass mark (0.2 eV and 25%, with differences under 50% off and 85% right in sign). RPBE met it. Trends between faces are barely tested. No measured case had a halogen, a precursor or a large ligand, or was on Mo or a silicide.", "Against 9 binding energies of H, O and small molecules on Ru, Rh and Ir, derived from measurements, the mean absolute error was 0.33 eV (29% of the mean size) in rev-vdW-DF2, 0.49 (43%) in r²SCAN+rVV10, 0.33 (29%) in optB88-vdW and 0.29 (25%) in RPBE. In rev-vdW-DF2, all of them were too strong. RPBE's error is mostly that of NH₃ and two alkanes, which it binds too weakly or not at all. In rev-vdW-DF2, 7 differences between them of over 0.2 eV (0.61 on average) were 25% off, and 100% had the right sign. So rev-vdW-DF2 missed our pass mark (0.2 eV and 25%, with differences under 50% off and 85% right in sign). Trends between faces are barely tested. No measured case had a halogen, a precursor or a large ligand, or was on Mo or a compound."], "this_network": {"fragments": 40, "steps": {"with a saddle": 52, "with no saddle on their lowest proposed path": 2, "with an estimated top": 5, "dropped, since a fragment of theirs falls apart by itself": 1, "left out for want of a value": 1}, "layers": 10, "left_out": ["RhF6* + H* → RhF5* + HF*"]}, "how_steps_are_given": "Each functional's list is the reaction energy and the barrier (electronic, in eV), and log10 of the rate constant per second at 200, 300 and 400 °C. All are for the bare face, and count from reactants that lie apart, so crowding changes them. A rate is the constant times each reactant's coverage, and a landing's is for one site at its dose's pressure. The bonds and the prefactor are rev-vdW-DF2's, and the prefactor goes with the electronic barrier at 300 °C. The lists of fastest steps rank only scissions, chosen transfers and desorption, and not additions or most other reverse steps, which may be faster.", "cycle": {"simulation": "rev-vdW-DF2's at 350 °C", "outcome": "growth, with solid C favoured; the co-reactant by itself, from the clean face, goes on depositing its own metal", "its mean cycle's balance for each Rh atom, to two figures, without traces but with side reactions, which an endless supply of gas can make huge": "47 RhF6(g) + 68 Al(CH3)3(g) → Rh(s) + 25 RhF5(g) + 22 RhF4(g) + 0.86 Al(CH3)F2(g) + 67 AlF(g) + 100 C2H2(g) + 0.055 F2(g) + 200 H2(g) + 0.34 CH3(g) + 1.1 CH4(g) + 4.3 HF(g)", "doubt": "For its gases to leave at 350 °C, the model's crowding has to weaken their binding: AlF's by at least 1.0 eV, RhF5's by at least 2.3 eV and RhF4's by at least 1.6 eV. On a real face they may stay, or react in another way.", "route": "One closed route along that cycle's net flows, for one unit of Rh. Others run beside it, so its net reaction needn't be the balance.", "net": {"reaction": "RhF6(g) + 6 Al(CH3)3(g) → Rh(s) + 6 AlF(g) + 9 C2H2(g) + 18 H2(g)", "electronic energy, and free energy at 200, 300 and 400 °C with each gas at 1 bar, in eV": {"rev-vdW-DF2": [21.51, 2.75, -0.4, -3.57], "r²SCAN+rVV10": [26.54, 7.77, 4.63, 1.45], "optB88-vdW": [21.07, 2.3, -0.84, -4.01], "RPBE": [21.19, 2.42, -0.72, -3.89]}, "agreement": "The functionals disagree on the sign at 300 °C, where they differ by up to 5.47 eV, or 332% of its mean size.", "by_other_methods": {"about": "Enthalpy at 298 K, partly from measurement. The gases and the solid's free atoms are in each method, in Gaussians, with rev-vdW-DF2's vibrations. The atoms condense by their elements' measured enthalpies of sublimation (CRC Handbook, 2000), and a compound forms from its elements in rev-vdW-DF2. It has no spin–orbit coupling, whose lowering of a heavy atom would put deposition further downhill. No rate or simulation uses it. Against the tabulated enthalpies of 12 reductions of gaseous halides and oxides by H₂, the mean absolute error was 0.46 eV (20% of the mean size) in ωB97M-V, 0.55 (23%) in ωB97M(2) and 0.35 (15%) in CCSD(T). So ωB97M-V missed our pass mark (0.5 eV and 15%). On the 26 reactions by which the slabs' methods were checked, the mean absolute error was 0.72 eV (21% of the mean size) in ωB97M-V, 0.85 (25%) in ωB97M(2) and 0.32 (9.4%) in CCSD(T). On the 3 that burn ligands, the mean absolute error was 1.68 eV (2.7% of the mean size) in ωB97M-V, 1.68 (2.7%) in ωB97M(2) and 0.32 (2.1%) in CCSD(T) (on the 1 that gave a value). No scored case had Rh or Ir.", "enthalpy_at_25_°C_eV": {"CCSD(T)": 14.93, "ωB97M-V": 16.31, "ωB97M(2)": 16.65}}}, "doses": [{"dose": "RhF6", "sum": "RhF6(g) + 6 Al* → Rh(s) + 6 AlF(g)", "steps": [{"step": "RhF6(g) → RhF6*", "rev-vdW-DF2": [-4.08, 0.0, 3.7, 3.7, 3.7], "r²SCAN+rVV10": [-4.72, 0.0, 3.7, 3.7, 3.7], "optB88-vdW": [-4.31, 0.0, 3.7, 3.7, 3.7], "RPBE": [-3.06, 0.0, 3.7, 3.7, 3.7]}, {"step": "RhF6* + Al* → RhF5* + AlF*", "rev-vdW-DF2": [-3.33, 0.16, 11.2, 11.5, 11.7], "r²SCAN+rVV10": [-3.71, 0.08, 12.0, 12.1, 12.2], "optB88-vdW": [-3.31, 0.13, 11.5, 11.7, 11.8], "RPBE": [-3.09, 0.41, 8.5, 9.3, 9.8], "bonds_at_the_saddle": "Rh–F 1.91 Å, F–Al 3.45 Å", "log10_prefactor": 12.9}, {"step": "RhF5* → RhF4* + F*", "rev-vdW-DF2": [-0.68, 0.43, 9.1, 9.8, 10.4], "r²SCAN+rVV10": [-0.82, 0.48, 8.5, 9.4, 10.0], "optB88-vdW": [-0.74, 0.42, 9.2, 10.0, 10.5], "RPBE": [-0.53, 0.44, 9.0, 9.8, 10.4], "bonds_at_the_saddle": "Rh–F 2.49 Å", "log10_prefactor": 13.7}, {"step": "RhF4* → RhF3* + F*", "rev-vdW-DF2": [0.14, 0.63, 6.8, 7.9, 8.7], "r²SCAN+rVV10": [0.33, 0.85, 4.5, 6.0, 7.1], "optB88-vdW": [0.23, 0.69, 6.1, 7.4, 8.3], "RPBE": [0.0, 0.45, 8.6, 9.5, 10.1], "bonds_at_the_saddle": "Rh–F 2.50 Å", "log10_prefactor": 13.5}, {"step": "RhF3* → RhF2* + F*", "rev-vdW-DF2": [-0.05, 0.5, 7.3, 8.3, 8.9], "r²SCAN+rVV10": [-0.18, 0.47, 7.7, 8.5, 9.1], "optB88-vdW": [-0.08, 0.46, 7.8, 8.6, 9.2], "RPBE": [0.1, 0.57, 6.6, 7.6, 8.4], "bonds_at_the_saddle": "Rh–F 1.99 Å", "log10_prefactor": 12.6}, {"step": "RhF2* → RhF* + F*", "note": "Its lowest proposed path had no saddle. Any further barrier is the height of a pose on that path over the lowest one.", "rev-vdW-DF2": [0.21, 0.4, 9.6, 10.4, 10.9], "r²SCAN+rVV10": [0.34, 0.61, 7.4, 8.5, 9.3], "optB88-vdW": [0.28, 0.46, 9.0, 9.9, 10.4], "RPBE": [0.1, 0.21, 11.7, 12.0, 12.3], "log10_prefactor": 13.9}, {"step": "RhF* → Rh* + F*", "rev-vdW-DF2": [0.64, 0.75, 4.7, 6.1, 7.0], "r²SCAN+rVV10": [0.53, 0.7, 5.2, 6.5, 7.4], "optB88-vdW": [0.6, 0.69, 5.3, 6.6, 7.5], "RPBE": [0.81, 0.83, 3.8, 5.3, 6.4], "bonds_at_the_saddle": "Rh–F 3.62 Å", "log10_prefactor": 12.7}, {"step": "Al* + F* → AlF*", "times": "5", "rev-vdW-DF2": [-2.13, 0.11, 11.7, 11.9, 12.0], "r²SCAN+rVV10": [-2.09, 0.19, 10.7, 11.1, 11.4], "optB88-vdW": [-2.15, 0.1, 11.8, 12.0, 12.1], "RPBE": [-2.42, 0.04, 12.4, 12.5, 12.5], "bonds_at_the_saddle": "Al–F 3.69 Å", "log10_prefactor": 12.8}, {"step": "AlF* → AlF(g)", "times": "6", "rev-vdW-DF2": [3.17, 3.17, -17.2, -11.5, -7.5], "r²SCAN+rVV10": [3.7, 3.7, -22.9, -16.2, -11.5], "optB88-vdW": [3.13, 3.13, -16.8, -11.1, -7.2], "RPBE": [2.78, 2.78, -13.1, -8.1, -4.6], "log10_prefactor": 16.4}, {"step": "Rh* → Rh(s)", "reaction_energy_eV": {"rev-vdW-DF2": -1.55, "r²SCAN+rVV10": -1.62, "optB88-vdW": -1.47, "RPBE": -1.36}}]}, {"dose": "Al(CH3)3", "sum": "6 Al(CH3)3(g) → 6 Al* + 9 C2H2(g) + 18 H2(g)", "steps": [{"step": "Al(CH3)3(g) → Al(CH3)3*", "times": "6", "rev-vdW-DF2": [-2.23, 0.0, 5.0, 4.9, 4.9], "r²SCAN+rVV10": [-2.65, 0.0, 5.0, 4.9, 4.9], "optB88-vdW": [-2.16, 0.0, 5.0, 4.9, 4.9], "RPBE": [-0.86, 0.0, 5.0, 4.9, 4.9]}, {"step": "Al(CH3)3* → Al(CH3)2* + CH3*", "times": "6", "rev-vdW-DF2": [-0.24, 0.0, 12.2, 12.2, 12.2], "r²SCAN+rVV10": [-0.24, 0.01, 12.2, 12.2, 12.2], "optB88-vdW": [-0.15, 0.01, 12.2, 12.2, 12.2], "RPBE": [-0.15, 0.02, 12.1, 12.1, 12.1], "bonds_at_the_saddle": "Al–C 2.46 Å", "log10_prefactor": 12.3}, {"step": "Al(CH3)2* → Al(CH3)* + CH3*", "times": "6", "note": "Its lowest proposed path had no saddle. Any further barrier is the height of a pose on that path over the lowest one.", "rev-vdW-DF2": [-0.23, 0.0, 12.9, 13.0, 13.0], "r²SCAN+rVV10": [-0.25, 0.01, 12.9, 13.0, 13.0], "optB88-vdW": [-0.13, 0.01, 12.9, 13.0, 13.0], "RPBE": [-0.08, 0.02, 12.7, 12.8, 12.9], "log10_prefactor": 13.0}, {"step": "Al(CH3)* → Al* + CH3*", "times": "6", "rev-vdW-DF2": [0.56, 0.97, 1.8, 3.5, 4.7], "r²SCAN+rVV10": [0.52, 0.98, 1.7, 3.4, 4.6], "optB88-vdW": [0.7, 1.03, 1.1, 3.0, 4.3], "RPBE": [1.11, 1.38, -2.6, -0.1, 1.6], "bonds_at_the_saddle": "Al–C 2.65 Å", "log10_prefactor": 12.0}, {"step": "CH3* → CH2* + H*", "times": "18", "rev-vdW-DF2": [-0.18, 0.41, 9.6, 10.2, 10.6], "r²SCAN+rVV10": [-0.23, 0.41, 9.6, 10.2, 10.6], "optB88-vdW": [-0.12, 0.46, 9.1, 9.7, 10.2], "RPBE": [-0.14, 0.44, 9.2, 9.9, 10.4], "bonds_at_the_saddle": "C–H 1.58 Å", "log10_prefactor": 13.8}, {"step": "CH2* → CH* + H*", "times": "18", "rev-vdW-DF2": [-0.59, 0.05, 12.9, 13.0, 13.0], "r²SCAN+rVV10": [-0.65, 0.04, 13.0, 13.1, 13.1], "optB88-vdW": [-0.56, 0.08, 12.6, 12.7, 12.7], "RPBE": [-0.55, 0.07, 12.7, 12.8, 12.8], "bonds_at_the_saddle": "C–H 1.44 Å", "log10_prefactor": 13.4}, {"step": "2 CH* → C2H2*", "times": "9", "rev-vdW-DF2": [0.46, 1.14, 0.6, 2.8, 4.3], "r²SCAN+rVV10": [0.57, 1.21, -0.1, 2.1, 3.7], "optB88-vdW": [0.4, 1.13, 0.7, 2.9, 4.4], "RPBE": [0.4, 1.13, 0.8, 2.9, 4.4], "bonds_at_the_saddle": "C–C 2.31 Å", "log10_prefactor": 12.8}, {"step": "C2H2* → C2H2(g)", "times": "9", "rev-vdW-DF2": [2.86, 2.86, -13.0, -7.8, -4.2], "r²SCAN+rVV10": [3.15, 3.15, -16.1, -10.4, -6.4], "optB88-vdW": [2.71, 2.71, -11.5, -6.6, -3.1], "RPBE": [2.1, 2.1, -5.0, -1.2, 1.5], "log10_prefactor": 17.3}, {"step": "2 H* → H2*, with no saddle by assumption", "times": "18", "note": "Many starts of H2* fell apart as they relaxed on the learned potential PET-MAD, so the simulation lets it split and rejoin with no saddle, beside any path that has one. DFT didn't test that.", "reaction_energy_eV": {"rev-vdW-DF2": 0.57, "r²SCAN+rVV10": 0.62, "optB88-vdW": 0.53, "RPBE": 0.53}}, {"step": "H2* → H2(g)", "times": "18", "rev-vdW-DF2": [0.47, 0.47, 9.4, 10.2, 10.7], "r²SCAN+rVV10": [0.65, 0.65, 7.4, 8.6, 9.3], "optB88-vdW": [0.39, 0.39, 10.3, 10.9, 11.3], "RPBE": [0.22, 0.22, 12.0, 12.3, 12.6], "log10_prefactor": 14.3}]}]}, "competing_reactions": {"fastest_steps_of_each_reactant_and_ligand": {"RhF6*": [{"step": "RhF6* + Al(CH3)3* → Al(CH3)3F* + RhF5*", "note": "Its top isn't a converged saddle, but is held where a learned potential's was. In DFT further bonds parted beyond its top.", "rev-vdW-DF2": [-1.33, 0.0, 13.0, 13.1, 13.1], "r²SCAN+rVV10": [-1.53, 0.0, 13.0, 13.1, 13.1], "optB88-vdW": [-1.46, 0.0, 13.0, 13.1, 13.1], "RPBE": [-1.26, 0.27, 10.3, 10.8, 11.1], "log10_prefactor": 13.1}, {"step": "RhF6* + Al(CH3)2* → RhF5* + Al(CH3)2F*", "note": "Its top is the highest of several saddles.", "rev-vdW-DF2": [-2.58, 0.0, 13.0, 13.0, 13.0], "r²SCAN+rVV10": [-3.04, 0.0, 13.0, 13.1, 13.1], "optB88-vdW": [-2.51, 0.0, 13.0, 13.1, 13.1], "RPBE": [-1.92, 0.47, 7.7, 8.5, 9.1], "bonds_at_the_saddle": "Rh–F 2.07 Å, Al–F 3.08 Å", "log10_prefactor": 13.0}, {"step": "RhF6* + Al* → RhF5* + AlF*", "values": "as above"}, {"step": "RhF6* → RhF6(g)", "rev-vdW-DF2": [4.08, 4.08, -26.9, -19.5, -14.4], "r²SCAN+rVV10": [4.72, 4.72, -33.8, -25.2, -19.2], "optB88-vdW": [4.31, 4.31, -29.3, -21.5, -16.0], "RPBE": [3.06, 3.06, -16.1, -10.6, -6.7], "log10_prefactor": 16.3}], "Al(CH3)3*": [{"step": "RhF6* + Al(CH3)3* → Al(CH3)3F* + RhF5*", "values": "as above"}, {"step": "Al(CH3)3* → Al(CH3)2* + CH3*", "values": "as above"}, {"step": "Al(CH3)3* → Al(CH3)3(g)", "rev-vdW-DF2": [2.23, 2.23, -5.2, -1.2, 1.6], "r²SCAN+rVV10": [2.65, 2.65, -9.7, -4.9, -1.6], "optB88-vdW": [2.16, 2.16, -4.5, -0.6, 2.1], "RPBE": [0.86, 0.86, 9.3, 10.8, 11.8], "log10_prefactor": 18.4}], "CH3*": [{"step": "CH3* → CH2* + H*", "values": "as above"}, {"step": "CH3* → CH3(g)", "rev-vdW-DF2": [2.13, 2.13, -5.7, -1.8, 0.8], "r²SCAN+rVV10": [2.13, 2.13, -5.7, -1.8, 0.8], "optB88-vdW": [1.99, 1.99, -4.2, -0.6, 1.9], "RPBE": [1.41, 1.41, 2.0, 4.5, 6.2], "log10_prefactor": 16.9}]}, "the_precursor_alone": {"about": "One dose and purge of the precursor on the clean face at 400 °C, in rev-vdW-DF2's simulation.", "gases_given_off_less_taken_up_per_nm2": {"RhF6(g)": -11, "RhF5(g)": 5.4, "RhF4(g)": 4.5, "F2(g)": 2.7, "F(g)": 0.16}, "left_on_each_nm2": {"F*": 14}, "doubt": "For its gases to leave at 400 °C, the model's crowding has to weaken their binding: RhF5's by at least 2.1 eV, RhF4's by at least 1.4 eV and F2's by at least 3.0 eV. On a real face they may stay, or react in another way.", "one_of_its_routes": "RhF6(g) → RhF5(g) + F*", "steps": [{"step": "RhF6(g) → RhF6*", "values": "as above"}, {"step": "RhF6* → RhF5* + F*", "rev-vdW-DF2": [-1.2, 0.32, 9.7, 10.2, 10.6], "r²SCAN+rVV10": [-1.62, 0.07, 12.3, 12.4, 12.4], "optB88-vdW": [-1.16, 0.3, 9.9, 10.4, 10.8], "RPBE": [-0.67, 0.77, 4.9, 6.2, 7.2], "bonds_at_the_saddle": "Rh–F 2.43 Å", "log10_prefactor": 13.0}, {"step": "RhF5* → RhF5(g)", "rev-vdW-DF2": [4.71, 4.71, -31.2, -22.6, -16.6], "r²SCAN+rVV10": [5.53, 5.53, -40.0, -29.8, -22.8], "optB88-vdW": [4.84, 4.84, -32.6, -23.8, -17.6], "RPBE": [3.22, 3.22, -15.3, -9.5, -5.4], "log10_prefactor": 18.8}]}, "by_thermodynamics": {"about": "Each reactant's most favourable overall reaction by itself or with the film, whatever its rate, among the calculated solids and this network's gases, by rev-vdW-DF2's free energy at 300 °C.", "RhF6": {"reaction": "Rh(s) + RhF6(g) → 2 RhF3(s)", "electronic energy, and free energy at 200, 300 and 400 °C with each gas at 1 bar, in eV": {"rev-vdW-DF2": [-3.86, -2.72, -2.49, -2.27], "r²SCAN+rVV10": [-5.12, -3.97, -3.75, -3.53], "optB88-vdW": [-4.48, -3.33, -3.11, -2.88], "RPBE": [-2.43, -1.28, -1.06, -0.84]}, "agreement": "The functionals agree on the sign at 300 °C, where they differ by up to 2.69 eV, or 103% of its mean size."}, "Al(CH3)3": {"reaction": "Rh(s) + Al(CH3)3(g) → RhAl(s) + 3/4 C(s) + 9/4 CH4(g)", "electronic energy, and free energy at 200, 300 and 400 °C with each gas at 1 bar, in eV": {"rev-vdW-DF2": [-3.41, -3.72, -3.79, -3.85], "r²SCAN+rVV10": [-3.62, -3.93, -4.0, -4.06], "optB88-vdW": [-3.25, -3.56, -3.63, -3.69], "RPBE": [-3.27, -3.58, -3.65, -3.71]}, "agreement": "The functionals agree on the sign at 300 °C, where they differ by up to 0.37 eV, or 10% of its mean size."}}, "decomposition_in_the_gas": {"method": "Single points in Gaussian bases in our DFT code, on PBE0-D3(BJ) structures, for the single steps that a search with the learned potential OrbMol-v2 found likeliest. Saddles have transition-state theory's rates, and bonds that break without one a ceiling, from rejoining at every collision. The rates are for 10 Pa of the vapour in 100 Pa of N2, and are forward ones alone, so less is lost where the products rejoin. Surfaces, chains and routes of several steps aren't counted, and can be far faster. Against 5 measured rates of silanes' and aluminium alkyls' eliminations at high pressure, the rates were off by a mean factor of 18.1 in ωB97M-V, 19.8 in PBE0-D3(BJ) and 86.0 in r²SCAN-D4. As free-energy barriers, in ωB97M-V, 8 differences between them of over 0.2 eV (0.68 on average) were 29% off, and 100% had the right sign. So ωB97M-V missed our pass mark (tenfold, with differences under 50% off and 85% right in sign). No transition metal's rate was checked, nor the slowing at low pressure. These rates aren't in the simulation.", "RhF6": {"fastest_at_400_°C": "RhF6 → RhF5 + F", "doubts": ["The total lacks RhF6 → RhF4 + F2, which has no rate but may be faster."], "log10 of a ceiling on the calculated channels' forward rate per second at 200, 300 and 400 °C": {"ωB97M-V": [-1.2, 1.2, 2.8], "PBE0-D3(BJ)": [-3.8, -0.8, 1.2], "r²SCAN-D4": [-11.2, -6.3, -3.1], "ωB97M(2)": [-4.0, -0.9, 1.1], "CCSD(T)": [-1.9, 0.7, 2.3]}}, "Al(CH3)3": {"fastest_at_400_°C": "Al(CH3)3 → Al(CH3)2 + CH3", "log10 of a ceiling on the calculated channels' forward rate per second at 200, 300 and 400 °C": {"ωB97M-V": [-21.6, -14.8, -9.9], "PBE0-D3(BJ)": [-18.9, -12.6, -8.1], "r²SCAN-D4": [-17.6, -11.4, -7.1], "ωB97M(2)": [-21.1, -14.3, -9.6], "CCSD(T)": [-20.3, -13.7, -9.0]}}}}, "simulated_growth": {"about": "Simulated every 25 °C. Growth is the metal's atoms a nm² in the last cycle, and counts from 0.15. It's unlimited, as in chemical vapour deposition, if it's over 30 or if a dose of the precursor by itself still deposits over a quarter as much after 200 to 1,900 s of it, on the shared steps, which lack any traps or routes that this cycle's add. That deposit may then still be changing, by tenfold or more. What one reactant deposits otherwise is named at about that share, and etching is a net loss of the metal. Such rates assume an endless supply of gas. Self-limited growth needn't be saturated, since the cycle may clear the residues that stop a reactant by itself. A window is where growth is self-limited, the metal's share of the deposit is within 9 at.% of the film's, the precursor doesn't go on depositing with its residues, and no foreign solid is named. One is named only if it's favoured at the end of every dose (in unlimited growth, of the precursor's), among the elements and the incomplete set of compounds, nearly all binary, that were calculated. The face also has to hold over one atom a nm² of each of its foreign elements, even if only in whole ligands, so a solid may be favoured within a window too. Of several, the one that gains most for each of its atoms is named, though another may be more stable. Where the cycles swing, and no solid passes that test in all of them, one that passes it in over half of them is named. All four functionals put every checked deposition from a halide, a carbonyl or RuO4 too far uphill, by about half of its enthalpy's mean size, so a lack of growth, or etching, may be false even where they agree.", "doubt": "AlF or AlF3 or RhF4 or RhF5 leaves as fast as its vapour pressure in the model allows at 100 and 350 to 475 °C in rev-vdW-DF2; 150, 425 and 475 to 650 °C in r²SCAN+rVV10; 150, 250, 350 and 400 to 550 °C in optB88-vdW; 150 to 200 °C in RPBE. That rate is an upper bound, and the pressure can be several powers of ten off, so any etching, onset or end of growth there is unsure. At 350 °C in rev-vdW-DF2; 375 to 400 °C in optB88-vdW the cycles don't settle, but swing, and their mean is given. Such swings need the model's uniform layer, and may not be real. Near or below the simulated amounts of CHC*, DFT's layers rebuild the face or react, so their saturation is unsure, and a real face may go on reacting.", "rev-vdW-DF2": {"outcomes": {"50 °C": "no growth of Rh, with solid C favoured", "75 to 250 °C": "no growth of Rh, with solid AlF3 favoured", "275 to 325 °C": "no growth of Rh, with solid C favoured; the co-reactant by itself, from the clean face, goes on depositing its own metal", "350 to 375 °C": "growth, with solid C favoured; the co-reactant by itself, from the clean face, goes on depositing its own metal", "400 °C": "growth, off the film's composition, with solid C favoured; the co-reactant by itself, from the clean face, goes on depositing its own metal", "425 to 650 °C": "the cycles deposit an excess of the co-reactant's metal, off the film's composition, with solid C favoured; the co-reactant by itself, from the clean face, goes on depositing its own metal"}, "°C": [100, 150, 200, 250, 300, 350, 400], "Rh in a cycle": [0, 0, 0, 0, 0, 0.22, 1.1], "Al in a cycle": [0, 0, 0, 0, 0, 0, 4.9], "Rh from the precursor alone": [0, 0, 0, 0, 0, 0, 0], "atoms from Al(CH3)3 alone, in one dose after a long exposure of the clean face": [0, 0, 0, 0.064, 0.73, 5.5, 32], "where_the_layer_swings_from_cycle_to_cycle_so_that_the_last_ones'_mean_is_given": "350 to 375 °C", "at_325_°C_where_the_cycles_give_no_growth": {"left_on_each_nm2": {"C2*": 8.7, "AlF3*": 4.7}}}, "r²SCAN+rVV10": {"outcomes": {"50 °C": "no growth of Rh, with solid AlF3 favoured", "75 °C": "no growth of Rh, with solid C favoured", "100 to 275 °C": "no growth of Rh, with solid AlF3 favoured", "300 to 425 °C": "no growth of Rh, with solid AlF3 favoured; the co-reactant by itself, from the clean face, goes on depositing its own metal", "450 °C": "no growth of Rh, with solid C favoured; the co-reactant by itself, from the clean face, goes on depositing its own metal", "475 °C": "etching, with solid C favoured; the co-reactant by itself, from the clean face, goes on depositing its own metal", "500 to 525 °C": "growth, off the film's composition, with solid C favoured; the co-reactant by itself, from the clean face, goes on depositing its own metal", "550 to 650 °C": "the cycles deposit an excess of the co-reactant's metal, off the film's composition, with solid C favoured; the co-reactant by itself, from the clean face, goes on depositing its own metal"}, "°C": [100, 150, 200, 250, 300, 350, 400], "Rh in a cycle": [0, 0, 0, 0, 0, 0, 0], "Al in a cycle": [0, 0, 0, 0, 0, 0, -0.028], "Rh from the precursor alone": [0, 0, 0, 0, 0, 0, 0], "atoms from Al(CH3)3 alone, in one dose after a long exposure of the clean face": [0, 0, 0, 0.036, 0.51, 4.5, 29], "still_changing_in_the_last_cycle": "450 °C", "where_the_layer_swings_from_cycle_to_cycle_so_that_the_last_ones'_mean_is_given": "475 to 500 °C", "at_400_°C_where_the_cycles_give_no_growth": {"left_on_each_nm2": {"AlF*": 16, "Al*": 16, "F*": 6.2, "C2*": 5.2}}}, "optB88-vdW": {"outcomes": {"50 to 75 °C": "no growth of Rh, with solid AlF3 favoured", "100 °C": "no growth of Rh, with solid C favoured", "125 to 250 °C": "no growth of Rh, with solid AlF3 favoured", "275 °C": "no growth of Rh, with solid C favoured", "300 to 325 °C": "no growth of Rh, with solid C favoured; the co-reactant by itself, from the clean face, goes on depositing its own metal", "350 °C": "growth, with solid C favoured; the co-reactant by itself, from the clean face, goes on depositing its own metal", "375 to 400 °C": "no growth of Rh, with solid C favoured; the co-reactant by itself, from the clean face, goes on depositing its own metal", "425 °C": "growth, with solid C favoured; the co-reactant by itself, from the clean face, goes on depositing its own metal", "450 °C": "growth, off the film's composition, with solid C favoured; the co-reactant by itself, from the clean face, goes on depositing its own metal", "475 to 650 °C": "the cycles deposit an excess of the co-reactant's metal, off the film's composition, with solid C favoured; the co-reactant by itself, from the clean face, goes on depositing its own metal"}, "°C": [100, 150, 200, 250, 300, 350, 400], "Rh in a cycle": [0, 0, 0, 0, 0, 0.28, -0.064], "Rh from the precursor alone": [0, 0, 0, 0, 0, 0, 0], "atoms from Al(CH3)3 alone, in one dose after a long exposure of the clean face": [0, 0, 0, 0.017, 0.2, 1.5, 8.7], "where_the_layer_swings_from_cycle_to_cycle_so_that_the_last_ones'_mean_is_given": "375 to 425 °C", "at_325_°C_where_the_cycles_give_no_growth": {"left_on_each_nm2": {"F*": 5.7, "C2*": 5.5, "AlF3*": 4.8}}}, "RPBE": {"outcomes": {"50 °C": "no growth of Rh, with solid AlF3 favoured", "75 to 200 °C": "no growth of Rh, with solid C favoured", "225 to 450 °C": "self-limited growth, with solid C favoured", "475 to 500 °C": "growth, with solid C favoured; the co-reactant by itself, from the clean face, goes on depositing its own metal", "525 to 650 °C": "etching, with solid C favoured; the co-reactant by itself, from the clean face, goes on depositing its own metal"}, "°C": [100, 150, 200, 250, 300, 350, 400], "Rh in a cycle": [0, 0, 0.085, 3.3, 9.0, 8.2, 4.5], "Rh from the precursor alone": [0, 0, 0, 0, 0, -1.6, -1.9], "atoms from Al(CH3)3 alone, in one dose after a long exposure of the clean face": [0, 0, 0, 0, 0.0097, 0.062, 0.33], "where_the_layer_swings_from_cycle_to_cycle_so_that_the_last_ones'_mean_is_given": "150 °C", "at_200_°C_where_the_cycles_give_no_growth": {"left_on_each_nm2": {"Al(CH3)*": 6.9, "CH*": 3.4, "C*": 1.7, "CHC*": 0.52}, "most_limiting_step": "RhF* → Rh* + F*, in the dose and purge of RhF6. Its barrier on the bare face is 0.83 eV. Made ten times faster both ways, it raises the growth a few cycles later from 0.085 to 0.24, the most of 44 tried that pile up no residue. Over the last 20 of 200 more cycles the mean growth is 0.24 with that haste, and 0.085 without. It makes a bare adatom, which real growth may not need."}}, "rev-vdW-DF2, if every adsorbate crowds every other": {"50 to 100 °C": "no growth of Rh, with solid RhF3 favoured", "125 °C": "no growth of Rh, with solid C favoured", "150 to 475 °C": "no growth of Rh, with solid RhF3 favoured", "500 to 650 °C": "self-limited growth"}, "rev-vdW-DF2, if a metal atom can join or leave the film with one halogen, as at a kink": {"50 °C": "no growth of Rh, with solid C favoured", "75 to 250 °C": "no growth of Rh, with solid AlF3 favoured", "275 to 350 °C": "no growth of Rh, with solid C favoured; the co-reactant by itself, from the clean face, goes on depositing its own metal", "375 °C": "growth, with solid C favoured; the co-reactant by itself, from the clean face, goes on depositing its own metal", "400 °C": "growth, off the film's composition, with solid C favoured; the co-reactant by itself, from the clean face, goes on depositing its own metal", "425 to 525 °C": "the cycles deposit an excess of the co-reactant's metal, off the film's composition, with solid C favoured; the co-reactant by itself, from the clean face, goes on depositing its own metal", "550 to 650 °C": "etching, with solid C favoured; the co-reactant by itself, from the clean face, goes on depositing its own metal"}}, "one_simulated_cycle": {"about": "The mean of the last 48 of the 100 cycles, which swing, of rev-vdW-DF2's simulation at 350 °C, on each nm². Only the largest amounts are given.", "doses": [{"dose": "RhF6", "gases_given_off_less_taken_up": {"AlF(g)": 15, "RhF6(g)": -10, "RhF5(g)": 5.4, "RhF4(g)": 4.8, "HF(g)": 0.95, "CH3(g)": 0.074, "F2(g)": 0.012}, "left_after_its_purge": {"AlF*": 11, "C2*": 5.3, "C*": 0.77, "Al*": 0.68, "AlF3*": 0.31}}, {"dose": "Al(CH3)3", "gases_given_off_less_taken_up": {"H2(g)": 44, "C2H2(g)": 22, "Al(CH3)3(g)": -15, "CH4(g)": 0.24, "Al(CH3)F2(g)": 0.19, "AlF(g)": 0.025}, "left_after_its_purge": {"Al*": 15, "AlF*": 12, "C2*": 4.7, "C*": 0.72, "CHC*": 0.53, "CH*": 0.2}}]}, "simulated_window_up_to_400_°C": {"rev-vdW-DF2": "none", "r²SCAN+rVV10": "none", "optB88-vdW": "none", "RPBE": "none", "agreement": "No functional has one.", "rev-vdW-DF2, if every adsorbate crowds every other": "none", "rev-vdW-DF2, if the steps whose tops weren't found have no barrier": "none", "rev-vdW-DF2, if a metal atom can join or leave the film with one halogen, as at a kink": "none", "self-limited growth, without the window's other conditions": {"rev-vdW-DF2": "none", "r²SCAN+rVV10": "none", "optB88-vdW": "none", "RPBE": "225 to 400 °C"}}}